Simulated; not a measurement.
{"property": "binding energies and charge levels of a defect pair", "host": "monoclinic ZrO₂", "formula": "ZrO2", "space_group": "P2_1/c", "defect": "Ga on a site of Zr next to Ga on a site of Zr", "symbol": "Ga_Zr–Ga_Zr", "method": "The defects' values and the gaps are calculated by DFT, and not measured. The main ones are the hybrid HSE06's, with PBE0's and r²SCAN's beside them where those were obtained. The program is the DFT code, a plane-wave PAW code, at 420 eV, with one mean-value k-point in each supercell. In every functional the cell is held at r²SCAN's lattice, and the host's sites and the distances between them are r²SCAN's. At each charge r²SCAN relaxed many starts in the small cell (sites, bonds made or broken, spins and random moves), and the best of those in the main cell. HSE06 then relaxed the best few at the charges that might be stable, with further starts where a carrier might settle on one atom. PBE0, whose gap is wider, relaxed HSE06's lowest states again. Charged cells have Kumagai and Oba's correction (Phys. Rev. B 89, 195205), by our own code, with the static permittivity. Band edges are the perfect crystal's in the same functional, a hybrid's from a coarse mesh plus r²SCAN's change to a fine one, and they aren't shifted to the measured gap. A hybrid's band edges have the atoms where its own relaxed perfect supercell has them. As a check of the size, r²SCAN's lowest structures were relaxed again in the large cell. There is no spin–orbit coupling, dispersion term or vibrational energy. Each run's spin is collinear and fixed. Open shells with no net spin were tried only on dangling bonds in a covalent crystal, or where some moments had turned over by themselves. Holes on separate anions were mostly tried only with parallel spins, so their net spin is undecided.", "known_error": "Against 60 measured levels of pairs, most of them in Si and none a deep one in an oxide, this method's HSE06 missed by 0.09 eV on average and by at most 0.42, so close levels or spins may be in the wrong order, and 14 of the 60 came out metastable or at or beyond a band's edge. Against 18 measured binding energies HSE06 missed by 0.21 eV on average and by at most 0.74, nearly always binding too strongly. Other functionals' values weren't checked against measurements. Levels in wide-gap oxides and nitrides are probably less sure, since they move with the share of exact exchange. The large cell moved about 95% of r²SCAN's levels and bindings by 0.09 eV or less, though it tends to move a layered host's further. Searching 61 defects again, with three times the random moves, found a lower state in HSE06 for 5 of them, by 0.2 to 0.5 eV, and at 7 of 183 stable charges.", "definitions": "The two parts are nearest neighbours of their kinds of site, and an interstitial lies beside its partner or on an atom beside it. A binding energy is the separate parts' energy less the pair's, so it's positive where they attract. At a fixed charge the parts share it in the cheapest way that their counted states allow, which may leave a hole (h⁺) or an electron (e⁻) to the crystal. At a given Fermi level each has its own stable charge, and electrons come and go at that level. A neutral defect is the lowest of its neutral state and its charged ones with their carriers given to the crystal, at the band's edge or self-trapped. Each charge has the lowest sites, shape and spin that were found for it, so a level may join states on unlike sites. Levels are thermodynamic. Stable charges, structures and unlabelled values are HSE06's. A level at or just beyond an edge is of a localised state, and may lie inside the real gap, above all where HSE06's is too narrow. Another functional's values are for the same charges, from its own valence band, and may lie outside its own gap. They're left out where no such state was obtained in it, or its lowest isn't counted. A state isn't counted if a carrier has over 30% of its weight spread on the far half of the atoms, so shallow, hydrogen-like levels are missing, and such a donor or acceptor shows as charged across the gap. Nor is one in which the host breaks down at an extreme charge, by joining its anions with more holes than the parts bring or by further atoms leaving their sites, though most that have a milder charge's shape do count, as do most pairs with v_O at +2. Such states weren't searched in full. A state's energy is its cell's less the perfect cell's, with its electrons exchanged at the valence band's top and no reservoir for its atoms. Its nearest atoms are in Å from its middle. An atom's moment is the spin in its share of the cell, which can be a neighbour's dangling bond's. A small v is a vacancy.", "notes_with_values_in_HSE06_unless_they_name_another_method": ["Some of these results are doubtful; see the notes after them."], "band_gap_eV": {"HSE06": 5.29, "PBE0": 6.04, "r2SCAN": 4.16}, "binding_energies": {"at_fixed_charge": [{"reaction": "Ga_Zr(0) + Ga_Zr(0) → Ga_Zr–Ga_Zr(0)", "doubt": "Undecided, since in HSE06 it would move by -0.6 eV with the rearranged states that aren't counted.", "binding_eV": {"HSE06": 1.6, "PBE0": 1.6, "r2SCAN": 1.26, "r2SCAN_in_the_large_cell": 1.25}}, {"reaction": "Ga_Zr(-1) + Ga_Zr(-1) → Ga_Zr–Ga_Zr(-2)", "binding_eV": {"HSE06": 0.04, "PBE0": 0.04, "r2SCAN": 0.0, "r2SCAN_in_the_large_cell": -0.03}}], "by_fermi_level_in_HSE06": [{"fermi_level": "the host's own trapped hole's", "reaction": "Ga_Zr(+2) + Ga_Zr(+2) + 4 e⁻ → Ga_Zr–Ga_Zr(0)", "doubt": "Undecided, since in HSE06 it would move by -1.4 eV with the rearranged states that aren't counted.", "binding_eV": {"HSE06": 0.82}}, {"fermi_level": "mid-gap", "reaction": "Ga_Zr(-1) + Ga_Zr(-1) → Ga_Zr–Ga_Zr(-2)", "binding_eV": {"HSE06": 0.04}}, {"fermi_level": "the conduction band's bottom", "reaction": "Ga_Zr(-3) + Ga_Zr(-3) → Ga_Zr–Ga_Zr(-2) + 4 e⁻", "binding_eV": {"HSE06": -0.12}}], "between_neutral_defects_in_HSE06": {"binding_eV": {"HSE06": 1.6}, "with_their_carriers_in_the_crystal": []}, "further_apart_in_r2SCAN": {"charge": -2, "about": "Some pairings beyond nearest neighbours, on the nearest pair's kinds of site, each relaxed once at its spin, with no search. A negative energy means that it's bound more strongly.", "pairings": [{"sites_apart_Å": 4.56, "energy_above_the_nearest_pair_eV": {"r2SCAN": 0.07}}]}}, "stable_charges_in_HSE06": [0, -2], "charge_transition_levels": [{"transition": "(0/-2)", "above_valence_band_eV": {"HSE06": 1.6, "PBE0": 1.98, "r2SCAN": 0.77, "r2SCAN_in_the_large_cell": 0.78}, "below_conduction_band_in_HSE06_eV": 3.69}], "levels_of_metastable_charges_between": [{"transition": "(0/-1)", "above_valence_band_eV": {"HSE06": 2.12, "r2SCAN": 1.1}, "below_conduction_band_in_HSE06_eV": 3.16}, {"transition": "(-1/-2)", "above_valence_band_eV": {"HSE06": 1.08, "r2SCAN": 0.44}, "below_conduction_band_in_HSE06_eV": 4.21}], "parts_alone": {"Ga_Zr": {"stable_charges_in_HSE06": [2, 1, 0, -1, -3], "charge_transition_levels": [{"transition": "(+2/+1)", "above_valence_band_eV": {"HSE06": 0.29, "PBE0": 0.67}, "below_conduction_band_in_HSE06_eV": 5.0}, {"transition": "(+1/0)", "above_valence_band_eV": {"HSE06": 0.51, "PBE0": 0.9}, "below_conduction_band_in_HSE06_eV": 4.77}, {"transition": "(0/-1)", "above_valence_band_eV": {"HSE06": 0.82, "PBE0": 1.2, "r2SCAN": 0.15, "r2SCAN_in_the_large_cell": 0.14}, "below_conduction_band_in_HSE06_eV": 4.47}, {"transition": "(-1/-3)", "above_valence_band_eV": {"HSE06": 5.25, "PBE0": 5.64, "r2SCAN": 4.52, "r2SCAN_in_the_large_cell": 4.52}, "below_conduction_band_in_HSE06_eV": 0.04}], "levels_of_metastable_charges_between": [{"transition": "(-1/-2)", "above_valence_band_eV": {"HSE06": 5.28, "PBE0": 5.68, "r2SCAN": 4.52}, "below_conduction_band_in_HSE06_eV": 0.01}, {"transition": "(-2/-3)", "above_valence_band_eV": {"HSE06": 5.22, "PBE0": 5.6, "r2SCAN": 4.51}, "below_conduction_band_in_HSE06_eV": 0.07}]}}, "states": [{"method": "HSE06", "charge": 0, "stable_for_fermi_levels_eV": [0.0, 1.6], "net_spin_μB": 0, "structure": "One Ga lies 0.41 Å from a 7-fold site of Zr, with 5 O at 1.87 to 2.36 Å. One Ga lies 0.43 Å from a 7-fold site of Zr, with 6 O at 1.87 to 2.43 Å. Those two atoms are 4.19 Å apart. Of the host's other atoms, these have drawn together: O–Zr from 3.61 to 2.80 Å and O–O from 2.55 to 1.46 Å. Of the host's other atoms, these have drawn apart: O–Zr from 2.07 to 3.09 Å.", "energy_eV": {"HSE06": 820.185}, "of_which_Kumagai_Oba_correction_eV": 0, "nearest_atoms": ["Ga -0.30 1.32 1.60", "Ga 0.30 -1.32 -1.60", "O -1.28 -0.21 2.05", "O -1.40 -2.10 -1.68", "O -1.74 2.26 0.86", "O 0.55 2.63 2.65", "O 0.08 0.30 -0.62", "O 1.42 -2.53 -2.61", "O 1.04 0.40 0.48", "O -0.42 -0.30 -3.19", "O 1.07 -2.31 -0.01", "O 1.10 0.07 3.04", "O 2.04 0.17 -2.41", "O 1.12 2.95 -0.05"], "next_state_found": {"method": "HSE06", "higher_by_eV": {"HSE06": 0.15}, "net_spin_μB": 0, "structure": "One O lies between the sites, with 1 O at 1.44 Å, 1 Ga at 1.96 Å and 1 Zr at 2.14 Å. One Ga lies 0.31 Å from a 7-fold site of Zr, with 5 O at 1.90 to 2.15 Å. One Ga lies 0.53 Å from a 7-fold site of Zr, with 4 O at 1.84 to 1.96 Å. A 3-fold site of O is empty, 1.33 Å from the O, 2.34 Å from the Ga and 2.41 Å from the Ga."}}, {"method": "HSE06", "charge": -1, "stable_for_fermi_levels_eV": null, "net_spin_μB": 1, "structure": "One Ga lies on a 7-fold site of Zr, with 5 O at 1.91 to 2.41 Å. One Ga lies 0.31 Å from a 7-fold site of Zr, with 6 O at 1.93 to 2.07 Å. Those two atoms are 3.94 Å apart. Its largest moments, in μB, are 0.81 on O and 0.12 on O.", "energy_eV": {"HSE06": 822.31}, "of_which_Kumagai_Oba_correction_eV": 0.28}, {"method": "HSE06", "charge": -2, "stable_for_fermi_levels_eV": [1.6, 5.28], "net_spin_μB": 0, "structure": "One Ga lies on a 7-fold site of Zr, with 5 O at 1.92 to 2.06 Å. One Ga lies on a 7-fold site of Zr, with 6 O at 1.94 to 2.39 Å. Those two atoms are 4.08 Å apart.", "energy_eV": {"HSE06": 823.385}, "of_which_Kumagai_Oba_correction_eV": 0.705, "nearest_atoms": ["Ga -0.23 -1.51 1.35", "Ga 0.23 1.51 -1.35", "O -1.78 -0.40 1.07", "O -1.19 -2.97 2.16", "O -1.34 0.40 -1.58", "O 1.12 0.38 -0.03", "O -0.74 2.97 -0.49", "O 0.62 -0.23 2.64", "O -0.43 2.19 -3.14", "O 1.38 -2.49 0.52", "O -0.88 -2.20 -0.48", "O 1.85 2.59 -2.14", "O 1.51 -0.11 -2.55", "O 1.20 -2.75 3.23", "O 1.67 2.82 0.64"], "next_state_found": {"method": "HSE06", "higher_by_eV": {"HSE06": 0.06}, "net_spin_μB": 0, "structure": "One Ga lies on a 7-fold site of Zr, with 6 O at 1.93 to 2.18 Å. One Ga lies 0.50 Å from a 7-fold site of Zr, with 4 O at 1.87 to 1.97 Å. Those two atoms are 3.51 Å apart."}}, {"method": "HSE06", "charge": -3, "stable_for_fermi_levels_eV": null, "net_spin_μB": 1, "structure": "One Ga lies on a 7-fold site of Zr, with 6 O at 1.92 to 2.19 Å. One Ga lies 0.47 Å from a 7-fold site of Zr, with 4 O at 1.94 to 2.49 Å. Those two atoms are 3.58 Å apart. Its largest moments, in μB, are 0.50 on Ga.", "energy_eV": {"HSE06": 828.748}, "of_which_Kumagai_Oba_correction_eV": 1.226}, {"method": "HSE06", "charge": -4, "stable_for_fermi_levels_eV": null, "net_spin_μB": 0, "structure": "One Ga lies on a 7-fold site of Zr, with 6 O at 1.87 to 2.26 Å. One Ga lies 0.37 Å from a 7-fold site of Zr, with 7 O at 2.17 to 2.76 Å. Those two atoms are 3.65 Å apart.", "energy_eV": {"HSE06": 833.955}, "of_which_Kumagai_Oba_correction_eV": 1.929}, {"method": "HSE06", "charge": -5, "stable_for_fermi_levels_eV": null, "net_spin_μB": 1, "structure": "One Ga lies on a 7-fold site of Zr, with 7 O at 2.11 to 2.72 Å. One Ga lies 0.34 Å from a 7-fold site of Zr, with 3 O at 1.89 to 1.96 Å. Those two atoms are 2.93 Å apart. Its largest moments, in μB, are 0.48 on Ga.", "energy_eV": {"HSE06": 839.938}, "of_which_Kumagai_Oba_correction_eV": 2.809}, {"method": "HSE06", "charge": -6, "stable_for_fermi_levels_eV": null, "net_spin_μB": 0, "structure": "One Ga lies on a 7-fold site of Zr, with 5 O at 2.05 to 2.65 Å. One Ga lies on a 7-fold site of Zr, with 5 O at 2.05 to 2.65 Å. Those two atoms are 2.98 Å apart.", "energy_eV": {"HSE06": 845.814}, "of_which_Kumagai_Oba_correction_eV": 3.845}], "search": {"charges_tried": [-6, -5, -4, -3, -2, -1, 0, 1, 2], "r2SCAN_relaxations_in_the_small_cell": 561, "r2SCAN_relaxations_in_the_main_cell": 73, "HSE06_relaxations": 38}, "host_crystal": {"lattice": "relaxed in r²SCAN", "primitive_cell_Å": ["5.1540 0.0000 -0.0098", "0.0000 5.2256 0.0000", "-0.8618 0.0000 5.2606"], "atoms_Å": ["Zr 0.9036 0.2201 1.5249", "Zr 3.3885 5.0055 3.7259", "Zr 3.8195 2.8328 1.0956", "Zr 0.4727 2.3927 4.1552", "O -0.1904 3.8812 2.7459", "O 4.4826 1.3444 2.5049", "O 4.0516 1.2684 5.1352", "O 0.2405 3.9572 0.1156", "O 1.6574 0.8734 3.4432", "O 2.6348 4.3522 1.8076", "O 2.2039 3.4861 4.4379", "O 2.0883 1.7394 0.8129"], "static_permittivity_in_r2SCAN_xx_yy_zz": [22.5, 21.0, 16.8], "supercells": {"small": {"atoms": 72, "nearest_image_Å": 9.6}, "main": {"atoms": 144, "nearest_image_Å": 12.5, "matrix": [[-1, -2, -1], [1, -2, 1], [-2, 1, 1]], "k_point": [0.23, -0.23, 0.208]}, "large": {"atoms": 288, "nearest_image_Å": 16}}}, "notes_on_the_results": {"notes_with_values_in_HSE06_unless_they_name_another_method": ["The perfect crystal may itself gain by joining two O atoms where the Fermi level is near the valence band, so values there may be those of a metastable host.", "Ga_Zr–Ga_Zr(+1) has a state in which atoms of the host have joined or left their sites to take the further holes, which isn't counted. It would lie under the less positive charges for a Fermi level below 1.33 eV.", "Ga_Zr–Ga_Zr(+2) has a state in which atoms of the host have joined or left their sites to take the further holes, which isn't counted. It would lie under the less positive charges for a Fermi level below 0.98 eV.", "Ga_Zr(-3) has more electrons than such parts usually hold, near the conduction band, so some may be the host's own.", "Ga_Zr(+1) has a state in which atoms of the host have joined or left their sites to take the further holes, which isn't counted. It would lie under the less positive charges for a Fermi level below 1.12 eV. The state that is given lies 0.91 eV above it.", "Ga_Zr(+2) has a state in which atoms of the host have joined or left their sites to take the further holes, which isn't counted. It would lie under the less positive charges for a Fermi level below 1.03 eV. The state that is given lies 1.46 eV above it.", "In HSE06 the host traps a hole by itself, 0.21 eV from the band's edge, so a further one that a defect holds no more than 0.05 eV deeper isn't counted."]}, "run_times": ["search of many r²SCAN relaxations, four at a time, in the small cell, 10 runs (72 atoms): 803 to 2,055 s each on 16 vCPUs (AMD EPYC, Intel Xeon).", "r²SCAN relaxation, in the main cell, 75 runs: 39 to 381 s each on 8 vCPUs (AMD EPYC, Intel Xeon).", "HSE06 band edges, in the primitive cell (12 atoms): 15 s on 32 vCPUs (AMD EPYC).", "r²SCAN band edges, in the primitive cell, 2 runs (12 atoms): 4 to 33 s each on 32 vCPUs (AMD EPYC).", "HSE06 relaxation, in the main cell, 39 runs: 6 to 26 s each on one H100.", "r²SCAN relaxation, in the large cell, 5 runs: 4 to 12 s each on one H100.", "PBE0 relaxation, in the main cell, 5 runs: 5 to 13 s each on one H100.", "PBE0 band edges, in the primitive cell (12 atoms): 13 s on 32 vCPUs (AMD EPYC).", "HSE06 band edges, in the primitive cell (12 atoms): 33 s on 16 vCPUs (Intel Xeon).", "PBE0 band edges, in the primitive cell (12 atoms): 25 s on 16 vCPUs (Intel Xeon)."]}